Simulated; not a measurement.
{"formula": "Fr2Pb(NO3)2Cl2", "space_group": "I4_1/amd", "property": "electric field gradients and quadrupole couplings", "method": {"name": "r²SCAN", "program": "dft", "known_error": "In our tests on 74 crystals, 83 quadrupole couplings of various elements lay typically 10% from the measured ones, and within 25% four times in five, though small ones can be far off."}, "notes": ["The gradients are for atoms at rest. Vzz is the tensor's principal value of largest size. A coupling is the size of eQVzz/h, for the isotope's tabulated quadrupole moment Q (Stone, IAEA, INDC(NDS)-0833, 2021). A site's number counts its element's sites in the structure's order.", "Spin–orbit coupling is left out, which can move the gradients at and beside Pb. In our tests it moved some heavy elements' by next to nothing, and Bi's in Bi₂Se₃ by over half.", "We haven't compared a gradient at Fr and Pb with measurement, so the known error doesn't cover it.", "The remaining notes are on the crystal's structure and ground state.", "Nearly all the compounds of Fr from which the hull is built are copies of like elements' compounds, so a missing competing phase is likelier than usual.", "The gap in r²SCAN is typically 20 to 30% too narrow, by our tests.", "With spin–orbit coupling a gap in r²SCAN is usually too narrow, so it needn't be nearer the real one than the gap without."], "caution": "Some of these results are doubtful; see the notes after them.", "structure": {"origin_choice": 2, "cell": {"a": 5.772, "c": 33.132}, "sites": [["Fr", "8e", 0, 0.25, 0.302], ["Pb", "4a", 0, 0.75, 0.125], ["N", "8e", 0, 0.25, 0.7788], ["Cl", "8e", 0, 0.25, 0.1163], ["O", "8e", 0, 0.25, 0.0085], ["O", "16h", 0, 0.0618, 0.7982]], "relaxed_in": "r²SCAN", "starting_structure": "a guess, made by putting other elements into another crystal's structure, with its cell estimated from like compounds, by learned potentials and a fit to DFT's volumes"}, "values": {"sites": {"Fr": {"Vzz_1e21_V_per_m2": -20.8, "asymmetry": 0.39}, "Pb": {"Vzz_1e21_V_per_m2": 11.1, "asymmetry": 0.0}, "N": {"Vzz_1e21_V_per_m2": 0.27, "asymmetry": 0.19, "isotope": "14N", "quadrupole_coupling_size_MHz": 0.135, "highest_NQR_line_MHz": 0.108}, "Cl": {"Vzz_1e21_V_per_m2": 8.43, "asymmetry": 0.3, "Vzz_axis": "at right angles to c (towards a neighbouring Pb)", "isotope": "35Cl", "quadrupole_coupling_size_MHz": 16.7, "highest_NQR_line_MHz": 8.45}, "O1": {"Vzz_1e21_V_per_m2": 20.9, "asymmetry": 0.95, "isotope": "17O", "quadrupole_coupling_size_MHz": 12.9, "highest_NQR_line_MHz": 3.45}, "O2": {"Vzz_1e21_V_per_m2": 21.5, "asymmetry": 0.71, "isotope": "17O", "quadrupole_coupling_size_MHz": 13.3, "highest_NQR_line_MHz": 3.69}}}, "ground_state": {"method": "r²SCAN", "program": "dft", "energy_above_hull_meV_per_atom": 0, "magnetic_order": "none"}, "notes_on_the_results": {"notes": ["By Löwdin's projections, Cl's p orbital along the axis of Vzz holds 1.73 electrons, and the two across it 1.94 each on average. These counts move charge from anions to cations, so they compare only between sites with like neighbours, and to about 0.03 electron. In our tests such counts followed large changes of a gradient, but not always those of about 10%.", "Where the asymmetry is near 1, Vzz's sign and axis say little."]}, "run_times": {"this_property": ["r²SCAN single point with electric field gradients (26 atoms, 100 k-points): 16 s on 16 vCPUs (Intel Xeon).", "r²SCAN single point (26 atoms, 100 k-points): 25 s on 16 vCPUs (Intel Xeon).", "Together these used 11 vCPU-minutes."]}}